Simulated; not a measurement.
{"formula": "TiCr2", "space_group": "P6_3/mmc", "property": "the elastic constants, and the bulk, shear and Young's moduli", "method": {"name": "small strains, starting from the crystal as relaxed in revPBE+D3", "program": "our DFT code", "run_in": "revPBE+D3", "as_run": ["Our DFT code strained the relaxed crystal, in revPBE+D3."], "in_general": "The cell is strained slightly along each independent direction, its atoms are relaxed, and the elastic constants are read from the stresses, in the ground state's own method and magnetic order. The moduli are Hill's means for a dense polycrystal at 0 K. They say how a perfect crystal gives at first, and nothing of when it yields or breaks. Our DFT code, VASP or ABINIT gives the forces and stresses, and our own scripts fit the constants to them. Outside our DFT code they also relax the atoms, and they correct VASP's stress for its cutoff."}, "notes": ["Our DFT code strained the relaxed crystal, in revPBE+D3."], "values": {"bulk_modulus_in_GPa": 216, "shear_modulus_in_GPa": 81, "Young's_modulus_in_GPa": 216}, "structure": {"cell": {"a": 4.806, "c": 7.698}, "sites": [["Ti", "4f", "1/3", "2/3", 0.0607], ["Cr", "2a", 0, 0, 0], ["Cr", "6h", 0.8299, 0.6598, 0.25]], "relaxed_in": "revPBE+D3", "starting_structure": "a measured one from the Crystallography Open Database"}, "notes_on_the_results": {"notes": ["Elastic constants in GPa (atoms relaxed under strains of about 2%, x along a and y in the plane of a and b): C₁₁ = 348, C₁₂ = 150, C₁₃ = 156, C₃₃ = 321, C₄₄ = 64.6.", "A polycrystal, by Hill's mean: bulk modulus 216 GPa, shear modulus 81.0 GPa, Young's modulus 216 GPa, Poisson's ratio 0.33."]}, "run_times": {"this_calculation": ["Our DFT code, revPBE+D3 relaxation in a fixed cell for the elastic constants, 4 runs (12 atoms, 1,764 k-points): from 10 s (3 steps) to 88 s (4 steps) on 16 vCPUs (AMD EPYC), summing to 3.2 min."]}}